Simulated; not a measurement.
{"formula": "Pd12InSn3", "space_group": "P4/mmm", "property": "relaxed structure and formation energy", "method": {"name": "r²SCAN", "program": "dft", "known_error": "On alloys and other crystals with few anions or none in our tests, it missed measured formation enthalpies by 0.05 eV per atom and volumes by 1.5% on average. Its competing phases and elements may have used any of our builds. Put on one zero, their energies agreed within 0.13 meV per atom in nine of ten, but about one magnetic run in fifty ended in another state."}, "notes": ["A learned potential took the relaxation's first steps, and DFT finished it. No distortion of lower symmetry was looked for, except any that an order of spins or orbitals brings, so the crystal may be unstable against one.", "The values with spin–orbit coupling rest on a further run, with no atom moved. All the others leave it out.", "The hull is built from a list of measured and predicted phases of these elements, in the same method. Most of those were relaxed by a learned potential and then loosely by DFT, which in a few left the potential's cell as it was.", "In our tests the cohesive energies of 22 transition metals missed by 0.4 eV per atom on average, and a compound carries its elements' errors in proportion.", "The states at the Fermi level are averaged over about 0.1 eV.", "A label such as Pd1 counts that element's sites, in the structure's order.", "The formation energy is relative to fcc Pd (ferromagnetic in r²SCAN, unlike the real metal; the moments lower that metal by about 10 meV per Pd atom), tetragonal In and grey Sn.", "Our list of phases has no other structure of this formula, so none was compared.", "r²SCAN puts grey tin, the reference for Sn, about 0.1 eV per atom too far below white tin, the metal (against the real difference in Mehl et al., arXiv:2010.07168). So a metal's formation energy can be about 0.1 eV too high for each Sn atom, as our fit to measured intermetallics also finds, with a wide scatter. That changes its energy above the hull only where elemental Sn is a competing phase."], "values": {"formation_energy_eV_per_atom": -0.491, "energy_above_hull_meV_per_atom": 10, "cohesive_energy_eV_per_atom": 4.33, "band_gap_eV": 0.0, "states_at_fermi_level_per_eV_per_atom": 0.5, "unenhanced_sommerfeld_coefficient_mJ_per_K2_per_mol_of_atoms": 1.17, "density_g_per_cm3": 11.33, "volume_Å3_per_atom": 16.01, "magnetic_order": "none", "formation_energy_with_spin_orbit_eV_per_atom": -0.487, "band_gap_with_spin_orbit_eV": 0.0, "states_at_fermi_level_with_spin_orbit_per_eV_per_atom": 0.5, "dimensions_of_bonding": 3, "is_polar": false, "nearest_neighbours_Å": {"Pd–Sn": 2.8, "Pd–Pd": 2.82, "Pd–In": 2.83}, "neighbours": {"Pd1": "4 In at 2.83 Å and 8 Pd at 2.84 Å [cuboctahedron]", "Pd2, Pd3 and Pd5": "8 Pd at 2.82 to 2.83 Å and 4 Sn at 2.83 to 2.85 Å [cuboctahedron]", "Pd4": "2 Sn at 2.80 Å, 8 Pd (6 at 2.83 and 2 at 2.84 Å) and 2 In at 2.84 Å [cuboctahedron]", "In": "12 Pd (4 at 2.83 and 8 at 2.84 Å) [cuboctahedron]", "Sn1 and Sn2": "12 Pd at 2.80 to 2.85 Å [cuboctahedron]"}, "shortest_distances_of_other_pairs_Å": {"In–Sn": 3.98}, "lowest_mixture_of_other_formulas": [{"formula": "Pd3Sn", "space_group": "Pm-3m", "share_of_atoms": 0.75, "formation_energy_eV_per_atom": -0.5, "structure_is_from": "the Materials Project"}, {"formula": "Pd3In", "space_group": "I4/mmm", "share_of_atoms": 0.25, "formation_energy_eV_per_atom": -0.503, "structure_is_from": "the Materials Project"}], "energy_above_that_mixture_meV_per_atom": 10}, "structure": {"cell": {"a": 4, "c": 16.01}, "sites": [["Pd", "1a", 0, 0, 0], ["Pd", "1b", 0, 0, 0.5], ["Pd", "2g", 0, 0, 0.2511], ["Pd", "4i", 0, 0.5, 0.126], ["Pd", "4i", 0, 0.5, 0.3752], ["In", "1c", 0.5, 0.5, 0], ["Sn", "1d", 0.5, 0.5, 0.5], ["Sn", "2h", 0.5, 0.5, 0.2487]], "relaxed_in": "r²SCAN", "before_relaxation": {"source": "a calculated one from the Alexandria database", "space_group": "P4/mmm", "cell": {"a": 4.036, "c": 16.195}, "sites": [["Pd", "1a", 0, 0, 0], ["Pd", "1b", 0, 0, 0.5], ["Pd", "2g", 0, 0, 0.2514], ["Pd", "4i", 0, 0.5, 0.1262], ["Pd", "4i", 0, 0.5, 0.3752], ["In", "1c", 0.5, 0.5, 0], ["Sn", "1d", 0.5, 0.5, 0.5], ["Sn", "2h", 0.5, 0.5, 0.2487]]}}, "notes_on_the_results": {"notes": ["The relaxed crystal is itself among the listed phases, one from Alexandria.", "No lower state came from starting with parallel spins."]}, "run_times": {"relaxation_and_ground_state": ["The learned potential PET-MAD, first guess at the structure, which DFT may not use (16 atoms): 10 s on 4 vCPUs (AMD EPYC).", "r²SCAN single point, 2 runs (16 atoms): 17 s (32 k-points, spin-polarised) and 37 s (243 k-points, light settings) on 4 vCPUs (Intel Xeon).", "r²SCAN single point, 3 runs (16 atoms): from 13 s (243 k-points, spin-polarised, light settings) to 24 s (864 k-points) on 16 vCPUs (Intel Xeon), summing to 54 s.", "r²SCAN relaxation (16 atoms, 243 k-points, 4 steps): 19 s on 16 vCPUs (Intel Xeon).", "r²SCAN single point with band energies (16 atoms, 196 k-points, bands at 103 k-points): 11 s on 16 vCPUs (AMD EPYC).", "r²SCAN single point with density of states (16 atoms, 98 k-points, 784-point k-mesh for the density of states): 21 s on 16 vCPUs (Intel Xeon).", "r²SCAN+SOC single point with density of states (16 atoms, 98 k-points, 784-point k-mesh for the density of states): 72 s on 16 vCPUs (Intel Xeon).", "Together these used 51 vCPU-minutes."]}}